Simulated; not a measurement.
{"formula": "Cu4Al", "space_group": "P2_13", "property": "plasma frequency and Fermi velocity", "method": {"name": "r²SCAN", "program": "The DFT code and BoltzTraP2 26.3.1", "known_error": "In our tests on 28 metals, its plasma frequencies missed the measured ones by 13% in the median and were mostly too high, most of all in the magnets Fe and FeSn, at 1.7 and 2.6 times the measured."}, "notes": ["BoltzTraP2 interpolated the bands from 60 irreducible k-points. The sums over the Fermi surface are at 300 K, without spin–orbit coupling. The plasma frequency is Drude's, unscreened. All electrons are taken to have one mean free path λ, which isn't calculated. Correlations that make electrons heavier are left out.", "The remaining notes are on the crystal's structure and ground state.", "A real form can lie above another if it is made at high pressure or temperature. DFT can also misrank two forms, as r²SCAN puts rutile above anatase, and hcp Co above bcc."], "caution": "The crystal's structure or ground state is in some doubt; see the notes after the results.", "values": {"plasma_frequency_eV": 3.95, "rms_fermi_velocity_1e5_m_per_s": 5.31, "resistivity_times_mean_free_path_1e-16_ohm_m2": 18.6}, "structure": {"cell": {"a": 6.247}, "sites": [["Cu", "4a", 0.0587, 0.0587, 0.0587], ["Cu", "12b", 0.0493, 0.8748, 0.7023], ["Al", "4a", 0.6899, 0.6899, 0.6899]], "relaxed_in": "r²SCAN", "starting_structure": "a calculated one from the Materials Project"}, "ground_state": {"method": "r²SCAN", "program": "dft", "energy_above_hull_meV_per_atom": 39, "magnetic_order": "none"}, "notes_on_the_results": {"notes": ["The remaining notes are on the crystal's structure and ground state.", "Another structure of this formula, one built by analogy with a form of CuAu₃Al, in space group P2_1/m, lies 38 meV per atom below the crystal."]}, "run_times": {"this_property": ["r²SCAN single point with band energies, 3 runs (20 atoms, 250 k-points): from 18 s (bands at 35 k-points) to 81 s (bands at 320 k-points) on 16 vCPUs (AMD EPYC), summing to 2.0 min.", "BoltzTraP2, band interpolation and Boltzmann transport, 2 runs (20 atoms, 11 bands): 6 s (35 irreducible k-points) and 9 s (60 irreducible k-points) on 4 vCPUs (Intel Xeon).", "Together these used 32 vCPU-minutes."]}}